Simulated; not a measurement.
{"material": "amorphous Ca₂La₂O₅ on 4H-SiC", "family": "amorphous insulators on GaN and silicon carbide", "design": {"channel": "4H-SiC", "host": "Ca", "guest": "La", "share": 0.5, "nitrogen": 0}, "what": "one periodic stack of amorphous Ca₂La₂O₅ and 4H-SiC(0001), with two interfaces", "formula": "Ca20La20C120H24O62Si120", "method": "Quenched from the melt with the learned potential PET-MAD, and partly relaxed in r²SCAN with the channel's inner planes held. The barriers use this stack's line-up, HSE06 edges for the channel, and dielectric-dependent PBE0 edges for the vibrating glass. The channel is two mirrored halves, whose backs are capped with hydrogen and face each other across a gap.", "check_against_measurements": {"summary": "Barriers for holes were compared with 18 photoemission values from three groups, mostly of simple oxides on GaN. A change of insulator within one group's values was 0.63 eV off, against 1.03 eV for predicting no change, but among the metal oxides alone it was hardly better than predicting no change. Barriers for electrons failed the same check (1.6 eV off, no better than no change), and oxynitrides, the interface's own dipole and the other properties are unchecked.", "properties": {"barrier for holes": {"bar": "missed, with an error in a change of 0.63 eV, where 0.5 was allowed and predicting no change gives 1.03", "least_change_taken_as_resolved": "0.65 eV"}}, "failed": {"barrier for electrons": "an error in a change of 1.63 eV, against a bar of 0.50 and 1.60 for predicting no change"}}, "known_limit": "Against 12 measured cases on GaN and SiC, ten of this method's conduction edges were within about 0.8 eV, as often high as low. MgO's was about 3 eV too low, and that of an oxide of Al and Ti 1.5 eV too high. So a change in the barrier for electrons between insulators was no better than predicting none.", "caveats": ["By our own rule, a cell is partly crystallised if its cations' strongest Bragg peak is over half a perfect crystal's. Glassy ones have 0.15 to 0.4 of it, and some lie between.", "The hybrid's gaps of these glasses can miss those of real films by about 2 eV either way. Silica's is 9.9 eV against a measured 8.9 (Afanas'ev and Stesmans, 2000), and MgO's barriers on GaN are 2.3 eV for holes and 0.1 for electrons, against a measured 1.2 and 2.8 (Supardan and colleagues, 2019)."], "quench_ps": 13.8, "partly_crystallised": false, "strongest_bragg_peak_of_the_cations": 0.287, "barriers_ev": {"electrons": 0.047, "holes": 1.872}, "r2scan_gap_at_one_k_point_ev": 1.653, "largest_force_left_ev_angstrom": 0.035, "structure_from_learned_potential": {"lattice_angstrom": [[9.228, 5.328, 0.0], [-9.228, 5.328, 0.0], [0.0, 0.0, 48.469]], "sites_fractional": [["Si", 0.9987, 0.5045, 0.5674], ["Si", 0.1711, 0.8359, 0.5666], ["Si", 0.0027, 0.0029, 0.5666], ["Si", 0.1692, 0.3375, 0.5669], ["Si", 0.3355, 0.6637, 0.5665], ["Si", 0.3311, 0.1695, 0.5654], ["Si", 0.5061, 0.4997, 0.5666], ["Si", 0.6655, 0.8324, 0.5606], ["Si", 0.503, 0.0011, 0.5665], ["Si", 0.6643, 0.3307, 0.5648], ["Si", 0.8387, 0.6767, 0.5656], ["Si", 0.8359, 0.1735, 0.566], ["C", 0.169, 0.6675, 0.5535], ["C", 0.3366, 0.0029, 0.5531], ["C", 0.1646, 0.169, 0.5526], ["C", 0.3377, 0.5, 0.553], ["C", 0.4983, 0.8332, 0.5522], ["C", 0.4998, 0.3331, 0.5519], ["C", 0.6688, 0.6675, 0.5518], ["C", 0.835, 0.0027, 0.553], ["C", 0.6678, 0.1661, 0.5522], ["C", 0.8323, 0.5036, 0.5532], ["C", 0.0056, 0.8389, 0.5525], ["C", 0.0025, 0.3385, 0.5532], ["Si", 0.1667, 0.6663, 0.5142], ["Si", 0.3339, 0.0006, 0.514], ["Si", 0.1661, 0.167, 0.5138], ["Si", 0.3337, 0.4995, 0.5141], ["Si", 0.4991, 0.8332, 0.5131], ["Si", 0.4996, 0.3332, 0.5135], ["Si", 0.6667, 0.6661, 0.513], ["Si", 0.834, 0.0008, 0.5134], ["Si", 0.6666, 0.1665, 0.5135], ["Si", 0.8334, 0.5007, 0.514], ["Si", 0.0016, 0.8345, 0.5137], ["Si", 0.0006, 0.3348, 0.5141], ["C", 0.1667, 0.5, 0.5006], ["C", 0.3333, 0.8333, 0.5006], ["C", 0.1667, 1.0, 0.5006], ["C", 0.3333, 0.3333, 0.5006], ["C", 0.5, 0.6667, 0.5006], ["C", 0.5, 0.1667, 0.5006], ["C", 0.6667, 0.5, 0.5006], ["C", 0.8333, 0.8333, 0.5006], ["C", 0.6667, 1.0, 0.5006], ["C", 0.8333, 0.3333, 0.5006], ["C", 0.0, 0.6667, 0.5006], ["C", 0.0, 0.1667, 0.5006], ["Si", 0.1667, 0.5, 0.4615], ["Si", 0.3333, 0.8333, 0.4615], ["Si", 0.1667, 1.0, 0.4615], ["Si", 0.3333, 0.3333, 0.4615], ["Si", 0.5, 0.6667, 0.4615], ["Si", 0.5, 0.1667, 0.4615], ["Si", 0.6667, 0.5, 0.4615], ["Si", 0.8333, 0.8333, 0.4615], ["Si", 0.6667, 1.0, 0.4615], ["Si", 0.8333, 0.3333, 0.4615], ["Si", 0.0, 0.6667, 0.4615], ["Si", 0.0, 0.1667, 0.4615], ["C", 0.1667, 0.6667, 0.4485], ["C", 0.3333, 0.0, 0.4485], ["C", 0.1667, 0.1667, 0.4485], ["C", 0.3333, 0.5, 0.4485], ["C", 0.5, 0.8333, 0.4485], ["C", 0.5, 0.3333, 0.4485], ["C", 0.6667, 0.6667, 0.4485], ["C", 0.8333, 0.0, 0.4485], ["C", 0.6667, 0.1667, 0.4485], ["C", 0.8333, 0.5, 0.4485], ["C", 0.0, 0.8333, 0.4485], ["C", 0.0, 0.3333, 0.4485], ["Si", 0.1667, 0.6667, 0.4095], ["Si", 0.3333, 0.0, 0.4095], ["Si", 0.1667, 0.1667, 0.4095], ["Si", 0.3333, 0.5, 0.4095], ["Si", 0.5, 0.8333, 0.4095], ["Si", 0.5, 0.3333, 0.4095], ["Si", 0.6667, 0.6667, 0.4095], ["Si", 0.8333, 0.0, 0.4095], ["Si", 0.6667, 0.1667, 0.4095], ["Si", 0.8333, 0.5, 0.4095], ["Si", 0.0, 0.8333, 0.4095], ["Si", 0.0, 0.3333, 0.4095], ["C", 1.0, 0.5, 0.3967], ["C", 0.1667, 0.8333, 0.3967], ["C", 0.0, 0.0, 0.3967], ["C", 0.1667, 0.3333, 0.3967], ["C", 0.3333, 0.6667, 0.3967], ["C", 0.3333, 0.1667, 0.3967], ["C", 0.5, 0.5, 0.3967], ["C", 0.6667, 0.8333, 0.3967], ["C", 0.5, 1.0, 0.3967], ["C", 0.6667, 0.3333, 0.3967], ["C", 0.8333, 0.6667, 0.3967], ["C", 0.8333, 0.1667, 0.3967], ["Si", 1.0, 0.5, 0.3576], ["Si", 0.1667, 0.8333, 0.3576], ["Si", 0.0, 0.0, 0.3576], ["Si", 0.1667, 0.3333, 0.3576], ["Si", 0.3333, 0.6667, 0.3576], ["Si", 0.3333, 0.1667, 0.3576], ["Si", 0.5, 0.5, 0.3576], ["Si", 0.6667, 0.8333, 0.3576], ["Si", 0.5, 1.0, 0.3576], ["Si", 0.6667, 0.3333, 0.3576], ["Si", 0.8333, 0.6667, 0.3576], ["Si", 0.8333, 0.1667, 0.3576], ["C", 0.1667, 0.6667, 0.3446], ["C", 0.3333, 0.0, 0.3446], ["C", 0.1667, 0.1667, 0.3446], ["C", 0.3333, 0.5, 0.3446], ["C", 0.5, 0.8333, 0.3446], ["C", 0.5, 0.3333, 0.3446], ["C", 0.6667, 0.6667, 0.3446], ["C", 0.8333, 0.0, 0.3446], ["C", 0.6667, 0.1667, 0.3446], ["C", 0.8333, 0.5, 0.3446], ["C", 0.0, 0.8333, 0.3446], ["C", 0.0, 0.3333, 0.3446], ["H", 0.1667, 0.6667, 0.3225], ["H", 0.3333, 0.0, 0.3225], ["H", 0.1667, 0.1667, 0.3225], ["H", 0.3333, 0.5, 0.3225], ["H", 0.5, 0.8333, 0.3225], ["H", 0.5, 0.3333, 0.3225], ["H", 0.6667, 0.6667, 0.3225], ["H", 0.8333, 0.0, 0.3225], ["H", 0.6667, 0.1667, 0.3225], ["H", 0.8333, 0.5, 0.3225], ["H", 0.0, 0.8333, 0.3225], ["H", 0.0, 0.3333, 0.3225], ["Si", 0.004, 0.5029, 0.9989], ["Si", 0.1701, 0.8377, 0.001], ["Si", 0.0032, 0.0027, 0.9984], ["Si", 0.1632, 0.336, 0.0001], ["Si", 0.3364, 0.6663, 0.0104], ["Si", 0.3345, 0.1695, 0.9993], ["Si", 0.4992, 0.4981, 0.0], ["Si", 0.6682, 0.831, 0.9976], ["Si", 0.4978, 0.9984, 0.9987], ["Si", 0.6693, 0.3335, 0.9983], ["Si", 0.8357, 0.6682, 0.9974], ["Si", 0.8313, 0.1664, 0.9993], ["C", 0.1689, 0.6685, 0.0138], ["C", 0.3354, 0.0029, 0.0131], ["C", 0.1673, 0.1697, 0.0124], ["C", 0.3332, 0.4976, 0.0144], ["C", 0.5041, 0.8351, 0.0128], ["C", 0.5024, 0.3337, 0.0126], ["C", 0.6678, 0.6663, 0.0119], ["C", 0.8333, 0.9989, 0.0117], ["C", 0.6642, 0.1646, 0.0124], ["C", 0.8363, 0.502, 0.0115], ["C", 0.0009, 0.8345, 0.0123], ["C", 0.9975, 0.3345, 0.013], ["Si", 0.1657, 0.6667, 0.0531], ["Si", 0.3341, 0.0015, 0.0518], ["Si", 0.1663, 0.1667, 0.0515], ["Si", 0.3333, 0.4984, 0.0533], ["Si", 0.5023, 0.8351, 0.0526], ["Si", 0.501, 0.3333, 0.0515], ["Si", 0.6678, 0.6669, 0.0512], ["Si", 0.8336, 0.9995, 0.0511], ["Si", 0.666, 0.1667, 0.0514], ["Si", 0.8333, 0.5, 0.0511], ["Si", 0.9996, 0.8338, 0.0514], ["Si", 0.9987, 0.333, 0.0517], ["C", 0.1667, 0.5, 0.0648], ["C", 0.3333, 0.8333, 0.0648], ["C", 0.1667, 1.0, 0.0648], ["C", 0.3333, 0.3333, 0.0648], ["C", 0.5, 0.6667, 0.0648], ["C", 0.5, 0.1667, 0.0648], ["C", 0.6667, 0.5, 0.0648], ["C", 0.8333, 0.8333, 0.0648], ["C", 0.6667, 1.0, 0.0648], ["C", 0.8333, 0.3333, 0.0648], ["C", 0.0, 0.6667, 0.0648], ["C", 0.0, 0.1667, 0.0648], ["Si", 0.1667, 0.5, 0.1039], ["Si", 0.3333, 0.8333, 0.1039], ["Si", 0.1667, 1.0, 0.1039], ["Si", 0.3333, 0.3333, 0.1039], ["Si", 0.5, 0.6667, 0.1039], ["Si", 0.5, 0.1667, 0.1039], ["Si", 0.6667, 0.5, 0.1039], ["Si", 0.8333, 0.8333, 0.1039], ["Si", 0.6667, 1.0, 0.1039], ["Si", 0.8333, 0.3333, 0.1039], ["Si", 0.0, 0.6667, 0.1039], ["Si", 0.0, 0.1667, 0.1039], ["C", 0.1667, 0.6667, 0.1169], ["C", 0.3333, 0.0, 0.1169], ["C", 0.1667, 0.1667, 0.1169], ["C", 0.3333, 0.5, 0.1169], ["C", 0.5, 0.8333, 0.1169], ["C", 0.5, 0.3333, 0.1169], ["C", 0.6667, 0.6667, 0.1169], ["C", 0.8333, 0.0, 0.1169], ["C", 0.6667, 0.1667, 0.1169], ["C", 0.8333, 0.5, 0.1169], ["C", 0.0, 0.8333, 0.1169], ["C", 0.0, 0.3333, 0.1169], ["Si", 0.1667, 0.6667, 0.1559], ["Si", 0.3333, 0.0, 0.1559], ["Si", 0.1667, 0.1667, 0.1559], ["Si", 0.3333, 0.5, 0.1559], ["Si", 0.5, 0.8333, 0.1559], ["Si", 0.5, 0.3333, 0.1559], ["Si", 0.6667, 0.6667, 0.1559], ["Si", 0.8333, 0.0, 0.1559], ["Si", 0.6667, 0.1667, 0.1559], ["Si", 0.8333, 0.5, 0.1559], ["Si", 0.0, 0.8333, 0.1559], ["Si", 0.0, 0.3333, 0.1559], ["C", 1.0, 0.5, 0.1687], ["C", 0.1667, 0.8333, 0.1687], ["C", 0.0, 0.0, 0.1687], ["C", 0.1667, 0.3333, 0.1687], ["C", 0.3333, 0.6667, 0.1687], ["C", 0.3333, 0.1667, 0.1687], ["C", 0.5, 0.5, 0.1687], ["C", 0.6667, 0.8333, 0.1687], ["C", 0.5, 1.0, 0.1687], ["C", 0.6667, 0.3333, 0.1687], ["C", 0.8333, 0.6667, 0.1687], ["C", 0.8333, 0.1667, 0.1687], ["Si", 1.0, 0.5, 0.2078], ["Si", 0.1667, 0.8333, 0.2078], ["Si", 0.0, 0.0, 0.2078], ["Si", 0.1667, 0.3333, 0.2078], ["Si", 0.3333, 0.6667, 0.2078], ["Si", 0.3333, 0.1667, 0.2078], ["Si", 0.5, 0.5, 0.2078], ["Si", 0.6667, 0.8333, 0.2078], ["Si", 0.5, 1.0, 0.2078], ["Si", 0.6667, 0.3333, 0.2078], ["Si", 0.8333, 0.6667, 0.2078], ["Si", 0.8333, 0.1667, 0.2078], ["C", 0.1667, 0.6667, 0.2208], ["C", 0.3333, 0.0, 0.2208], ["C", 0.1667, 0.1667, 0.2208], ["C", 0.3333, 0.5, 0.2208], ["C", 0.5, 0.8333, 0.2208], ["C", 0.5, 0.3333, 0.2208], ["C", 0.6667, 0.6667, 0.2208], ["C", 0.8333, 0.0, 0.2208], ["C", 0.6667, 0.1667, 0.2208], ["C", 0.8333, 0.5, 0.2208], ["C", 0.0, 0.8333, 0.2208], ["C", 0.0, 0.3333, 0.2208], ["H", 0.1667, 0.6667, 0.2429], ["H", 0.3333, 0.0, 0.2429], ["H", 0.1667, 0.1667, 0.2429], ["H", 0.3333, 0.5, 0.2429], ["H", 0.5, 0.8333, 0.2429], ["H", 0.5, 0.3333, 0.2429], ["H", 0.6667, 0.6667, 0.2429], ["H", 0.8333, 0.0, 0.2429], ["H", 0.6667, 0.1667, 0.2429], ["H", 0.8333, 0.5, 0.2429], ["H", 0.0, 0.8333, 0.2429], ["H", 0.0, 0.3333, 0.2429], ["O", 0.8462, 0.7025, 0.5987], ["O", 0.8716, 0.0442, 0.8517], ["O", 0.35, 0.6632, 0.5999], ["Ca", 0.2419, 0.8944, 0.8727], ["La", 0.4995, 0.1595, 0.9343], ["O", 0.2448, 0.7566, 0.8363], ["O", 0.5322, 0.6981, 0.6654], ["O", 0.7057, 0.2685, 0.9004], ["O", 0.6581, 0.8243, 0.964], ["O", 0.5334, 0.048, 0.6664], ["O", 0.4344, 0.305, 0.7798], ["O", 0.0324, 0.5255, 0.9656], ["O", 0.6746, 0.3284, 0.9646], ["Ca", 0.6255, 0.0067, 0.7547], ["La", 0.3057, 0.9503, 0.6922], ["O", 0.1684, 0.361, 0.9674], ["O", 0.7793, 0.8365, 0.7151], ["O", 0.225, 0.736, 0.6692], ["La", 0.6079, 0.3944, 0.8736], ["Ca", 0.0301, 0.8519, 0.6304], ["O", 0.8965, 0.0783, 0.6565], ["La", 0.7321, 0.3803, 0.8064], ["La", 0.4737, 0.162, 0.6298], ["O", 0.8386, 0.1738, 0.5993], ["O", 0.2835, 0.3504, 0.8643], ["Ca", 0.8811, 0.348, 0.938], ["O", 0.3704, 0.5718, 0.9208], ["O", 0.1363, 0.1423, 0.7258], ["Ca", 0.3489, 0.0786, 0.7947], ["La", 0.6958, 0.2805, 0.69], ["La", 0.2843, 0.6923, 0.9478], ["Ca", 0.0366, 0.7602, 0.8167], ["Ca", 0.1001, 0.1232, 0.8757], ["Ca", 0.3711, 0.3733, 0.8193], ["O", 0.8858, 0.4036, 0.6627], ["O", 0.8006, 0.4825, 0.7183], ["O", 0.4185, 0.9304, 0.7787], ["O", 0.214, 0.762, 0.9109], ["O", 0.2357, 0.0664, 0.9066], ["O", 0.5187, 0.2577, 0.8338], ["La", 0.6662, 0.9307, 0.6874], ["La", 0.8948, 0.1272, 0.8055], ["O", 0.477, 0.4907, 0.9672], ["O", 0.5053, 0.9915, 0.6002], ["Ca", 0.9983, 0.6191, 0.6887], ["O", 0.0227, 0.5737, 0.7847], ["O", 0.197, 0.3827, 0.6607], ["O", 0.3954, 0.5953, 0.8242], ["Ca", 0.3896, 0.5232, 0.629], ["La", 0.2656, 0.3047, 0.9324], ["Ca", 0.9969, 0.9118, 0.7397], ["La", 0.0283, 0.2242, 0.6948], ["O", 0.5313, 0.5047, 0.5995], ["O", 0.1198, 0.9126, 0.7809], ["O", 0.8513, 0.8402, 0.9085], ["La", 0.3674, 0.5819, 0.8738], ["O", 0.0113, 0.0063, 0.9647], ["La", 0.2907, 0.3457, 0.7507], ["O", 0.9853, 0.5069, 0.6008], ["O", 0.3191, 0.174, 0.5986], ["O", 0.798, 0.5824, 0.8373], ["La", 0.1355, 0.5085, 0.8168], ["O", 0.5854, 0.3735, 0.6603], ["O", 0.8987, 0.3336, 0.8327], ["O", 0.7925, 0.159, 0.7162], ["O", 0.505, 0.3705, 0.9161], ["O", 0.4827, 0.976, 0.9654], ["O", 0.7766, 0.2331, 0.7782], ["Ca", 0.9976, 0.3488, 0.6289], ["O", 0.1544, 0.3228, 0.7953], ["O", 0.8377, 0.6749, 0.9638], ["O", 0.0597, 0.9055, 0.8538], ["Ca", 0.203, 0.777, 0.7592], ["O", 0.1766, 0.8376, 0.6], ["La", 0.7768, 0.5104, 0.6281], ["Ca", 0.7784, 0.9695, 0.6179], ["O", 0.593, 0.6148, 0.8796], ["O", 0.4547, 0.8575, 0.7159], ["Ca", 0.8518, 0.218, 0.8742], ["Ca", 0.1583, 0.1765, 0.6305], ["La", 0.6324, 0.6259, 0.933], ["O", 0.3357, 0.1718, 0.9657], ["O", 0.8729, 0.6893, 0.6624], ["Ca", 0.3277, 0.8102, 0.6269], ["O", 0.9946, 0.0041, 0.6006], ["O", 0.4477, 0.5098, 0.7188], ["O", 0.6528, 0.3137, 0.598], ["O", 0.1129, 0.8065, 0.7204], ["Ca", 0.8465, 0.0178, 0.9376], ["La", 0.811, 0.8003, 0.8606], ["Ca", 0.9225, 0.4016, 0.7468], ["O", 0.8282, 0.1689, 0.9659], ["Ca", 0.4781, 0.8272, 0.8115], ["O", 0.1797, 0.8301, 0.9678], ["La", 0.673, 0.6059, 0.6972], ["La", 0.0578, 0.8601, 0.9324], ["O", 0.7002, 0.93, 0.7924], ["La", 0.3226, 0.6046, 0.6951], ["O", 0.2361, 0.0351, 0.6531], ["O", 0.1745, 0.3451, 0.6005], ["O", 0.9955, 0.2175, 0.9086], ["O", 0.1251, 0.4417, 0.7242]]}, "structure_after_r2scan": {"lattice_angstrom": [[9.228, 5.328, 0.0], [-9.228, 5.328, 0.0], [0.0, 0.0, 48.469]], "sites_fractional": [["Si", 0.9975, 0.5035, 0.5673], ["Si", 0.1708, 0.8348, 0.5668], ["Si", 0.0017, 0.9996, 0.5665], ["Si", 0.1681, 0.3354, 0.5666], ["Si", 0.3341, 0.6609, 0.5665], ["Si", 0.3303, 0.1686, 0.5652], ["Si", 0.5043, 0.4978, 0.5664], ["Si", 0.6646, 0.8309, 0.5563], ["Si", 0.503, 0.9998, 0.5663], ["Si", 0.6617, 0.3276, 0.5647], ["Si", 0.8378, 0.6744, 0.5657], ["Si", 0.8351, 0.1735, 0.5659], ["C", 0.1685, 0.6666, 0.5537], ["C", 0.3363, 0.0019, 0.5533], ["C", 0.1632, 0.1668, 0.5526], ["C", 0.3366, 0.4985, 0.5529], ["C", 0.4974, 0.8312, 0.5522], ["C", 0.4986, 0.332, 0.5519], ["C", 0.668, 0.6661, 0.5518], ["C", 0.8335, 0.001, 0.5533], ["C", 0.6673, 0.1648, 0.552], ["C", 0.8303, 0.5014, 0.5533], ["C", 0.0047, 0.8365, 0.5526], ["C", 0.0018, 0.3376, 0.5532], ["Si", 0.1665, 0.6659, 0.5144], ["Si", 0.334, 0.0007, 0.5141], ["Si", 0.1661, 0.1665, 0.5138], ["Si", 0.3332, 0.4988, 0.514], ["Si", 0.4983, 0.8328, 0.5126], ["Si", 0.499, 0.3328, 0.5135], ["Si", 0.6665, 0.6652, 0.5125], ["Si", 0.8342, 0.001, 0.5129], ["Si", 0.6665, 0.1667, 0.5135], ["Si", 0.8332, 0.5004, 0.5141], ["Si", 0.0019, 0.8341, 0.5139], ["Si", 0.0004, 0.3349, 0.5142], ["C", 0.1667, 0.5, 0.5006], ["C", 0.3333, 0.8333, 0.5006], ["C", 0.1667, 1.0, 0.5006], ["C", 0.3333, 0.3333, 0.5006], ["C", 0.5, 0.6667, 0.5006], ["C", 0.5, 0.1667, 0.5006], ["C", 0.6667, 0.5, 0.5006], ["C", 0.8333, 0.8333, 0.5006], ["C", 0.6667, 1.0, 0.5006], ["C", 0.8333, 0.3333, 0.5006], ["C", 0.0, 0.6667, 0.5006], ["C", 0.0, 0.1667, 0.5006], ["Si", 0.1667, 0.5, 0.4615], ["Si", 0.3333, 0.8333, 0.4615], ["Si", 0.1667, 1.0, 0.4615], ["Si", 0.3333, 0.3333, 0.4615], ["Si", 0.5, 0.6667, 0.4615], ["Si", 0.5, 0.1667, 0.4615], ["Si", 0.6667, 0.5, 0.4615], ["Si", 0.8333, 0.8333, 0.4615], ["Si", 0.6667, 1.0, 0.4615], ["Si", 0.8333, 0.3333, 0.4615], ["Si", 0.0, 0.6667, 0.4615], ["Si", 0.0, 0.1667, 0.4615], ["C", 0.1667, 0.6667, 0.4485], ["C", 0.3333, 0.0, 0.4485], ["C", 0.1667, 0.1667, 0.4485], ["C", 0.3333, 0.5, 0.4485], ["C", 0.5, 0.8333, 0.4485], ["C", 0.5, 0.3333, 0.4485], ["C", 0.6667, 0.6667, 0.4485], ["C", 0.8333, 0.0, 0.4485], ["C", 0.6667, 0.1667, 0.4485], ["C", 0.8333, 0.5, 0.4485], ["C", 0.0, 0.8333, 0.4485], ["C", 0.0, 0.3333, 0.4485], ["Si", 0.1667, 0.6667, 0.4095], ["Si", 0.3333, 0.0, 0.4095], ["Si", 0.1667, 0.1667, 0.4095], ["Si", 0.3333, 0.5, 0.4095], ["Si", 0.5, 0.8333, 0.4095], ["Si", 0.5, 0.3333, 0.4095], ["Si", 0.6667, 0.6667, 0.4095], ["Si", 0.8333, 0.0, 0.4095], ["Si", 0.6667, 0.1667, 0.4095], ["Si", 0.8333, 0.5, 0.4095], ["Si", 0.0, 0.8333, 0.4095], ["Si", 0.0, 0.3333, 0.4095], ["C", 1.0, 0.5, 0.3967], ["C", 0.1667, 0.8333, 0.3967], ["C", 0.0, 0.0, 0.3967], ["C", 0.1667, 0.3333, 0.3967], ["C", 0.3333, 0.6667, 0.3967], ["C", 0.3333, 0.1667, 0.3967], ["C", 0.5, 0.5, 0.3967], ["C", 0.6667, 0.8333, 0.3967], ["C", 0.5, 1.0, 0.3967], ["C", 0.6667, 0.3333, 0.3967], ["C", 0.8333, 0.6667, 0.3967], ["C", 0.8333, 0.1667, 0.3967], ["Si", 1.0, 0.5, 0.3576], ["Si", 0.1667, 0.8333, 0.3576], ["Si", 0.0, 0.0, 0.3576], ["Si", 0.1667, 0.3333, 0.3576], ["Si", 0.3333, 0.6667, 0.3576], ["Si", 0.3333, 0.1667, 0.3576], ["Si", 0.5, 0.5, 0.3576], ["Si", 0.6667, 0.8333, 0.3576], ["Si", 0.5, 1.0, 0.3576], ["Si", 0.6667, 0.3333, 0.3576], ["Si", 0.8333, 0.6667, 0.3576], ["Si", 0.8333, 0.1667, 0.3576], ["C", 0.1667, 0.6667, 0.3446], ["C", 0.3333, 0.0, 0.3446], ["C", 0.1667, 0.1667, 0.3446], ["C", 0.3333, 0.5, 0.3446], ["C", 0.5, 0.8333, 0.3446], ["C", 0.5, 0.3333, 0.3446], ["C", 0.6667, 0.6667, 0.3446], ["C", 0.8333, 0.0, 0.3446], ["C", 0.6667, 0.1667, 0.3446], ["C", 0.8333, 0.5, 0.3446], ["C", 0.0, 0.8333, 0.3446], ["C", 0.0, 0.3333, 0.3446], ["H", 0.1667, 0.6667, 0.3225], ["H", 0.3333, 0.0, 0.3225], ["H", 0.1667, 0.1667, 0.3225], ["H", 0.3333, 0.5, 0.3225], ["H", 0.5, 0.8333, 0.3225], ["H", 0.5, 0.3333, 0.3225], ["H", 0.6667, 0.6667, 0.3225], ["H", 0.8333, 0.0, 0.3225], ["H", 0.6667, 0.1667, 0.3225], ["H", 0.8333, 0.5, 0.3225], ["H", 0.0, 0.8333, 0.3225], ["H", 0.0, 0.3333, 0.3225], ["Si", 0.9967, 0.4978, 0.9999], ["Si", 0.1703, 0.8356, 0.0004], ["Si", 0.0019, 0.0014, 0.9981], ["Si", 0.1621, 0.3375, 0.0003], ["Si", 0.3352, 0.6657, 0.0104], ["Si", 0.3318, 0.1671, 0.9997], ["Si", 0.4968, 0.4961, 0.0004], ["Si", 0.6659, 0.8283, 0.9975], ["Si", 0.4978, 0.9976, 0.9989], ["Si", 0.6634, 0.3294, 0.9987], ["Si", 0.8314, 0.6641, 0.9976], ["Si", 0.8305, 0.1652, 0.9989], ["C", 0.166, 0.6653, 0.0136], ["C", 0.334, 0.0011, 0.0131], ["C", 0.1654, 0.1693, 0.0122], ["C", 0.332, 0.4977, 0.0147], ["C", 0.5026, 0.8336, 0.0128], ["C", 0.4991, 0.3315, 0.0129], ["C", 0.6657, 0.6644, 0.0121], ["C", 0.832, 0.9974, 0.0113], ["C", 0.6641, 0.1636, 0.0125], ["C", 0.8311, 0.4987, 0.012], ["C", 0.9999, 0.8325, 0.0116], ["C", 0.9955, 0.3322, 0.0133], ["Si", 0.1653, 0.6661, 0.0531], ["Si", 0.3338, 0.0013, 0.0517], ["Si", 0.1657, 0.1667, 0.0513], ["Si", 0.3331, 0.4984, 0.0534], ["Si", 0.5021, 0.8347, 0.0527], ["Si", 0.5006, 0.3328, 0.0516], ["Si", 0.6675, 0.6665, 0.0512], ["Si", 0.8334, 0.9992, 0.0508], ["Si", 0.666, 0.1665, 0.0513], ["Si", 0.8321, 0.4991, 0.0512], ["Si", 0.9996, 0.8336, 0.0511], ["Si", 0.998, 0.3321, 0.0518], ["C", 0.1667, 0.5, 0.0648], ["C", 0.3333, 0.8333, 0.0648], ["C", 0.1667, 1.0, 0.0648], ["C", 0.3333, 0.3333, 0.0648], ["C", 0.5, 0.6667, 0.0648], ["C", 0.5, 0.1667, 0.0648], ["C", 0.6667, 0.5, 0.0648], ["C", 0.8333, 0.8333, 0.0648], ["C", 0.6667, 1.0, 0.0648], ["C", 0.8333, 0.3333, 0.0648], ["C", 0.0, 0.6667, 0.0648], ["C", 0.0, 0.1667, 0.0648], ["Si", 0.1667, 0.5, 0.1039], ["Si", 0.3333, 0.8333, 0.1039], ["Si", 0.1667, 1.0, 0.1039], ["Si", 0.3333, 0.3333, 0.1039], ["Si", 0.5, 0.6667, 0.1039], ["Si", 0.5, 0.1667, 0.1039], ["Si", 0.6667, 0.5, 0.1039], ["Si", 0.8333, 0.8333, 0.1039], ["Si", 0.6667, 1.0, 0.1039], ["Si", 0.8333, 0.3333, 0.1039], ["Si", 0.0, 0.6667, 0.1039], ["Si", 0.0, 0.1667, 0.1039], ["C", 0.1667, 0.6667, 0.1169], ["C", 0.3333, 0.0, 0.1169], ["C", 0.1667, 0.1667, 0.1169], ["C", 0.3333, 0.5, 0.1169], ["C", 0.5, 0.8333, 0.1169], ["C", 0.5, 0.3333, 0.1169], ["C", 0.6667, 0.6667, 0.1169], ["C", 0.8333, 0.0, 0.1169], ["C", 0.6667, 0.1667, 0.1169], ["C", 0.8333, 0.5, 0.1169], ["C", 0.0, 0.8333, 0.1169], ["C", 0.0, 0.3333, 0.1169], ["Si", 0.1667, 0.6667, 0.1559], ["Si", 0.3333, 0.0, 0.1559], ["Si", 0.1667, 0.1667, 0.1559], ["Si", 0.3333, 0.5, 0.1559], ["Si", 0.5, 0.8333, 0.1559], ["Si", 0.5, 0.3333, 0.1559], ["Si", 0.6667, 0.6667, 0.1559], ["Si", 0.8333, 0.0, 0.1559], ["Si", 0.6667, 0.1667, 0.1559], ["Si", 0.8333, 0.5, 0.1559], ["Si", 0.0, 0.8333, 0.1559], ["Si", 0.0, 0.3333, 0.1559], ["C", 1.0, 0.5, 0.1687], ["C", 0.1667, 0.8333, 0.1687], ["C", 0.0, 0.0, 0.1687], ["C", 0.1667, 0.3333, 0.1687], ["C", 0.3333, 0.6667, 0.1687], ["C", 0.3333, 0.1667, 0.1687], ["C", 0.5, 0.5, 0.1687], ["C", 0.6667, 0.8333, 0.1687], ["C", 0.5, 1.0, 0.1687], ["C", 0.6667, 0.3333, 0.1687], ["C", 0.8333, 0.6667, 0.1687], ["C", 0.8333, 0.1667, 0.1687], ["Si", 1.0, 0.5, 0.2078], ["Si", 0.1667, 0.8333, 0.2078], ["Si", 0.0, 0.0, 0.2078], ["Si", 0.1667, 0.3333, 0.2078], ["Si", 0.3333, 0.6667, 0.2078], ["Si", 0.3333, 0.1667, 0.2078], ["Si", 0.5, 0.5, 0.2078], ["Si", 0.6667, 0.8333, 0.2078], ["Si", 0.5, 1.0, 0.2078], ["Si", 0.6667, 0.3333, 0.2078], ["Si", 0.8333, 0.6667, 0.2078], ["Si", 0.8333, 0.1667, 0.2078], ["C", 0.1667, 0.6667, 0.2208], ["C", 0.3333, 0.0, 0.2208], ["C", 0.1667, 0.1667, 0.2208], ["C", 0.3333, 0.5, 0.2208], ["C", 0.5, 0.8333, 0.2208], ["C", 0.5, 0.3333, 0.2208], ["C", 0.6667, 0.6667, 0.2208], ["C", 0.8333, 0.0, 0.2208], ["C", 0.6667, 0.1667, 0.2208], ["C", 0.8333, 0.5, 0.2208], ["C", 0.0, 0.8333, 0.2208], ["C", 0.0, 0.3333, 0.2208], ["H", 0.1667, 0.6667, 0.2429], ["H", 0.3333, 0.0, 0.2429], ["H", 0.1667, 0.1667, 0.2429], ["H", 0.3333, 0.5, 0.2429], ["H", 0.5, 0.8333, 0.2429], ["H", 0.5, 0.3333, 0.2429], ["H", 0.6667, 0.6667, 0.2429], ["H", 0.8333, 0.0, 0.2429], ["H", 0.6667, 0.1667, 0.2429], ["H", 0.8333, 0.5, 0.2429], ["H", 0.0, 0.8333, 0.2429], ["H", 0.0, 0.3333, 0.2429], ["O", 0.8397, 0.6982, 0.5988], ["O", 0.8546, 0.0157, 0.8525], ["O", 0.3517, 0.6611, 0.5999], ["Ca", 0.2087, 0.8391, 0.874], ["La", 0.4758, 0.1338, 0.9342], ["O", 0.2213, 0.7107, 0.8374], ["O", 0.514, 0.6659, 0.6664], ["O", 0.6856, 0.2377, 0.9008], ["O", 0.657, 0.8191, 0.9638], ["O", 0.5131, 0.0137, 0.6642], ["O", 0.4126, 0.2618, 0.7779], ["O", 0.0117, 0.514, 0.9664], ["O", 0.6598, 0.3197, 0.965], ["Ca", 0.602, 0.9668, 0.7549], ["La", 0.2907, 0.9249, 0.692], ["O", 0.1695, 0.372, 0.9675], ["O", 0.7576, 0.8018, 0.7154], ["O", 0.2085, 0.712, 0.6685], ["La", 0.5668, 0.3549, 0.8729], ["Ca", 0.0193, 0.8395, 0.6307], ["O", 0.8737, 0.0476, 0.6564], ["La", 0.7082, 0.3463, 0.8059], ["La", 0.4623, 0.1446, 0.6291], ["O", 0.8389, 0.1716, 0.5992], ["O", 0.2963, 0.3101, 0.8637], ["Ca", 0.8456, 0.3457, 0.9396], ["O", 0.3539, 0.5514, 0.9196], ["O", 0.1181, 0.1068, 0.7243], ["Ca", 0.3291, 0.0397, 0.7948], ["La", 0.6859, 0.2514, 0.6877], ["La", 0.2483, 0.6487, 0.9475], ["Ca", 0.0103, 0.7219, 0.8162], ["Ca", 0.0962, 0.0887, 0.8752], ["Ca", 0.3513, 0.3349, 0.8172], ["O", 0.8735, 0.3842, 0.6611], ["O", 0.7814, 0.4483, 0.7169], ["O", 0.3927, 0.8856, 0.779], ["O", 0.1525, 0.7002, 0.9119], ["O", 0.2294, 0.0269, 0.9063], ["O", 0.4961, 0.2171, 0.8321], ["La", 0.6515, 0.9002, 0.6871], ["La", 0.8693, 0.0938, 0.8062], ["O", 0.4702, 0.4861, 0.9677], ["O", 0.5073, 0.9835, 0.5998], ["Ca", 0.9815, 0.5944, 0.6881], ["O", 0.9977, 0.5365, 0.7839], ["O", 0.1822, 0.3612, 0.66], ["O", 0.3689, 0.5514, 0.8231], ["Ca", 0.3815, 0.5102, 0.6284], ["La", 0.2468, 0.2839, 0.9337], ["Ca", 0.9764, 0.8786, 0.739], ["La", 0.0151, 0.1949, 0.6933], ["O", 0.5313, 0.5053, 0.5992], ["O", 0.0973, 0.8762, 0.7806], ["O", 0.8355, 0.8192, 0.9086], ["La", 0.3434, 0.5356, 0.8725], ["O", 0.0105, 0.0056, 0.9642], ["La", 0.2673, 0.3064, 0.7498], ["O", 0.9834, 0.5068, 0.6007], ["O", 0.3179, 0.1741, 0.5985], ["O", 0.772, 0.55, 0.8356], ["La", 0.1108, 0.4714, 0.8155], ["O", 0.5745, 0.3531, 0.66], ["O", 0.8795, 0.2993, 0.8331], ["O", 0.7797, 0.1313, 0.7155], ["O", 0.4861, 0.3505, 0.9166], ["O", 0.4895, 0.9789, 0.9657], ["O", 0.7511, 0.1941, 0.778], ["Ca", 0.9987, 0.3495, 0.6278], ["O", 0.1301, 0.2798, 0.7952], ["O", 0.8285, 0.6647, 0.9638], ["O", 0.0406, 0.8672, 0.8535], ["Ca", 0.1774, 0.7397, 0.7586], ["O", 0.1768, 0.8386, 0.6003], ["La", 0.7659, 0.4997, 0.6273], ["Ca", 0.768, 0.9645, 0.6168], ["O", 0.575, 0.5898, 0.879], ["O", 0.4385, 0.8307, 0.7155], ["Ca", 0.8446, 0.1952, 0.8754], ["Ca", 0.1534, 0.1664, 0.6294], ["La", 0.6161, 0.612, 0.9327], ["O", 0.3279, 0.1649, 0.9661], ["O", 0.8598, 0.6703, 0.6625], ["Ca", 0.323, 0.8024, 0.6275], ["O", 0.9881, 0.9977, 0.6004], ["O", 0.4238, 0.4755, 0.719], ["O", 0.6449, 0.3037, 0.5979], ["O", 0.0959, 0.7773, 0.7198], ["Ca", 0.8405, 0.0094, 0.938], ["La", 0.7931, 0.7717, 0.8604], ["Ca", 0.8968, 0.3595, 0.7456], ["O", 0.8329, 0.171, 0.9655], ["Ca", 0.4542, 0.7843, 0.8116], ["O", 0.1841, 0.8254, 0.9673], ["La", 0.6504, 0.5706, 0.6971], ["La", 0.0379, 0.8336, 0.9338], ["O", 0.6758, 0.8915, 0.7932], ["La", 0.3039, 0.5774, 0.6954], ["O", 0.2263, 0.0193, 0.6528], ["O", 0.1737, 0.3418, 0.6002], ["O", 0.0094, 0.195, 0.9064], ["O", 0.1054, 0.4079, 0.7238]]}, "definitions": "The barrier for holes is the channel's valence edge less the insulator's, and that for electrons is the insulator's conduction edge less the channel's. By our own rule, the glass's valence edge passes over one filled level for every 20 anions, which in oxides usually puts it 0.2 to 0.7 eV under the highest, and with nitrogen can put it further. Its conduction edge passes over up to as many empty levels that are spread over fewer than ten atoms.", "run_times": ["r²SCAN and HSE06 on the channel's crystal (8 atoms): 8 s on 16 vCPUs (Intel Xeon).", "melt, quench and vibrations of the glass with PET-MAD, 6 runs (99 atoms): 1,906 to 2,664 s each on 4 vCPUs (AMD EPYC).", "r²SCAN relaxation of the glass in the DFT code, 6 runs (99 atoms): 201 to 595 s each on 16 vCPUs (AMD EPYC).", "levels of the glass in the DFT code, once with HSE06 and twice with dielectric-dependent PBE0, 6 runs (99 atoms): 333 to 953 s each on 16 vCPUs (AMD EPYC, Intel Xeon).", "melt and quench of the insulator on the channel with PET-MAD, 10 runs (270 atoms): 987 to 1,570 s each on 16 vCPUs (AMD EPYC, Intel Xeon).", "r²SCAN relaxation of the stack in the DFT code, 10 runs (366 atoms): 241 to 545 s each on 16 vCPUs (AMD EPYC, Intel Xeon)."]}